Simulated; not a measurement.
{"formula": "Co2Ir", "space_group": "C2/m", "property": "magnetocrystalline anisotropy and orbital moments", "method": {"name": "r²SCAN with spin–orbit coupling, in the projected form, by second variation, summed by tetrahedra, without the spins' canting", "program": "dft", "known_error": "On 20 ferromagnetic metals in our tests, given their measured structures and orders, it had the measured easy direction for 16 and the anisotropy constant within a factor of two for 10, but another order can reverse its sign. r²SCAN has no unique form for spins that can tilt. On 60 random magnets with small cells, in the DFT code but with smearing, older PAW data and coarser k-meshes, the spin–orbit part in its multicollinear form, which we trust less, differed from the projected form's by a median of 21%, and had the other sign for 6."}, "notes": ["The anisotropy is for 0 K, and includes the dipolar energy. We haven't tested the orbital moments against measurements.", "An element's sites are numbered as they come in the structure.", "The remaining notes are on the crystal's structure and ground state.", "r²SCAN puts the magnetic metals Cr, Fe and Co too low in energy beside many of their compounds, so one that has been made can seem unstable, most of all where that element is among its competing phases.", "r²SCAN can give a metal moments that are too large, or that the real one lacks, and can choose the wrong order."], "caution": "Some of these results are doubtful; see the notes after them.", "values": {"anisotropy_constant_MJ_per_m3": 0.053, "anisotropy_energy_meV_per_magnetic_atom": 0.0061, "hard_axis": "[−0.24 0 1]", "direction_is_clear_of_the_k_point_error": false, "spin_magnetisation_T": 1.43, "orbital_moments_μB": {"spins along [1 0 0.89]": {"Co1": 0.103, "Co2": 0.095, "Ir": 0.065}, "spins along b": {"Co1": 0.088, "Co2": 0.087, "Ir": 0.081}}}, "structure": {"cell": {"a": 9.321, "b": 2.661, "c": 6.126, "beta": 106.24}, "sites": [["Co", "4i", 0.0285, 0, 0.2765], ["Co", "4i", 0.3602, 0, 0.9695], ["Ir", "4i", 0.3154, 0, 0.3668]], "relaxed_in": "r²SCAN", "starting_structure": "a calculated one from the Alexandria database"}, "ground_state": {"method": "r²SCAN", "program": "dft", "energy_above_hull_meV_per_atom": 19, "magnetic_order": "ferromagnetic"}, "notes_on_the_results": {"notes": ["Spin–orbit coupling is added to the collinear state by second variation. In r²SCAN the spin moments within atomic spheres are Co1 2.07, Co2 2.08, Ir 0.59 μB. The magnetic atoms are taken to be those of Co1 and Co2.", "The easiest direction comes out as [1 0 0.89]. Spins along b cost 0.006 meV per magnetic atom more, and along [−0.24 0 1], the hardest, 0.909. The barrier between the first two is K = 0.05 MJ/m³, to within about 0.13 from the k-points and how they are summed. K is too near its error, so which direction is easier isn't settled.", "In meV per magnetic atom, the energy along b less that along [1 0 0.89] is made of +0.045 from spin–orbit coupling in second variation with smearing, −0.030 from removing the smearing and −0.009 from the dipolar fields between the atoms (without a sample's shape). Half the change in each element's spin–orbit energy is Co −0.185, Ir +0.342. That splits what two elements cause together equally between them, and would add up to the first part if second order were exact. Here the shares add up to +0.157, which is far from it, so they are at best a rough guide to which element causes the anisotropy.", "Orbital moments are means over a site's atoms, projected on orthogonalised (Löwdin) atomic orbitals, in second variation, and positive where parallel to the atom's spin.", "The anisotropy field 2|K|/M would be 0.094 T and the hardness 0.18, but no field, magnetic hardness or energy product is given as a value, since K's sign isn't settled.", "The elements' parts add up to far more than the first part, as second order isn't enough, so second variation may be far off a self-consistent result.", "The dipolar part is summed over the spin density of the run without spin–orbit coupling. It leaves out each atom's field on itself, taking an atom to be all the points that lie nearest to it. With touching spheres as the atoms, it would be −0.0081 meV per magnetic atom, in place of −0.0088.", "In its projected form, r²SCAN sees the spin density only along the direction that is being tested, so a tilt of the spins away from that direction has no exchange field. Symmetry lets the spins cant when they lie along some of these directions. The projected form leaves out the energy of that canting, which can exceed the whole anisotropy, and reverse its sign.", "The finest k-mesh has 15,876 points. The directions' energies are summed on it by tetrahedra, which have no smearing but converge more slowly with the k-mesh. The density, the spin and orbital moments and the elements' shares have a Gaussian smearing of 0.1 eV. The PAW data and the cutoff, of 627 eV, are the defaults of the DFT code."]}, "run_times": {"this_property": ["r²SCAN single point (6 atoms, 588 k-points, spin-polarised): 48 s on 4 vCPUs (Intel Xeon).", "NumPy and SciPy, dipolar sum over the spin density: 6 s on 4 vCPUs (Intel Xeon).", "r²SCAN single point with force-theorem magnetic anisotropy, continued from the converged state, 2 runs (6 atoms, 588 k-points, spin-polarised): 8.7 min (4,704-point k-mesh for the non-self-consistent bands) and 20 min (15,876-point k-mesh for the non-self-consistent bands) on 4 vCPUs (Intel Xeon).", "Together these used 2.0 vCPU-hours."]}}